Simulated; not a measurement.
{"formula": "LaSc2Ir2", "space_group": "I4/mmm", "property": "Mössbauer parameters", "of": {"nucleus": "193Ir"}, "method": {"name": "r²SCAN", "program": "dft", "known_error": "These runs use's own PAW data, which differ from the ground state's."}, "notes": ["Spin–orbit coupling is left out, which can move the gradients at and beside Ir. In our tests it moved some heavy elements' by next to nothing, and Bi's in Bi₂Se₃ by over half."], "values": {"sites": {"Ir": {"isomer_shift_mm_per_s": 2.55, "quadrupole_splitting_mm_per_s": -4.11, "Vzz_1e21_V_per_m2": -26.6, "asymmetry": 0, "Vzz_axis": "along c (towards a neighbouring Ir)"}}}, "structure": {"cell": {"a": 4.312, "c": 11.84}, "sites": [["La", "2a", 0, 0, 0], ["Sc", "4d", 0, 0.5, 0.25], ["Ir", "4e", 0, 0, 0.3885]], "relaxed_in": "r²SCAN", "starting_structure": "a calculated one from the Alexandria database"}, "ground_state": {"method": "r²SCAN", "program": "dft", "energy_above_hull_meV_per_atom": 36, "magnetic_order": "none"}, "notes_on_the_results": {"notes": ["The parameters are for atoms at rest. Velocities are for the γ ray of 73 keV. The splitting has the sign of eQVzz, for the ground level's tabulated quadrupole moment Q of +751 mb (Stone, IAEA, INDC(NDS)-0833, 2021).", "By Löwdin's projections in the DFT code, Ir's d orbitals hold 8.18 electrons, and dxy + dx²−y² − (dxz + dyz)/2 − dz² is +0.09, with z along the axis of Vzz. These counts move charge from anions to cations, so they compare only between sites with like neighbours, and to about 0.03 electron. A positive imbalance makes Vzz more positive, but uneven p orbitals, which aren't counted, often outweigh it.", "The isomer shift is against Ir metal, from the density at the nucleus by a straight line that is fitted to the measured shifts of 7 sites. So few sites make the known error itself unsure, and five of them are complex ions, which we calculated in salts of our own choice."]}, "run_times": {"this_property": ["r²SCAN single point with electric field gradients (5 atoms, 4,000 k-points): 68 s on 4 vCPUs (Intel Xeon).", "r²SCAN single point with electric field gradients on a coarser k-mesh as a check (5 atoms, 1,728 k-points): 32 s on 4 vCPUs (Intel Xeon).", "r²SCAN single point (5 atoms, 864 k-points): 16 s on 4 vCPUs (AMD EPYC).", "Together these used 7.7 vCPU-minutes."]}}